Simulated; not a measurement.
{"formula": "Cu3Ga2Cr12Se24", "space_group": "I-4m2", "property": "band gap", "method": {"name": "HSE06, without phonons or spin–orbit coupling", "program": "dft", "known_error": "In our tests HSE06 left no gap in two magnets that are measured to have one of about 1 eV or more."}, "notes": ["The calculation keeps the crystal's symmetry, so it could miss a gap that needs orbitals or charges to order, or atoms to pair.", "The remaining notes are on the crystal's structure and ground state.", "Without a U, r²SCAN can turn an insulating sulfide or selenide with moments into a metal, as r²SCAN did GaV₄S₈ in our tests, though most such metals had no gap in HSE06 either.", "r²SCAN can give a metal moments that are too large, or that the real one lacks, and can choose the wrong order."], "structure": {"cell": {"a": 7.386, "c": 31.263}, "sites": [["Cu", "2a", 0, 0, 0], ["Cu", "4f", 0, 0.5, 0.0825], ["Ga", "4e", 0, 0, 0.3323], ["Cr", "8i", 0.2351, 0, 0.7935], ["Cr", "8i", 0.2426, 0, 0.1256], ["Cr", "8i", 0.2495, 0, 0.4595], ["Se", "8i", 0.2353, 0, 0.539], ["Se", "8i", 0.2348, 0, 0.8737], ["Se", "8i", 0.2373, 0, 0.2058], ["Se", "8i", 0.266, 0, 0.0438], ["Se", "8i", 0.2676, 0, 0.3778], ["Se", "8i", 0.2691, 0, 0.7115]], "relaxed_in": "r²SCAN", "starting_structure": "a guess, made by putting other elements into another crystal's structure, and relaxing or resizing it with learned potentials"}, "values": {"band_gap_eV": 0.0}, "ground_state": {"method": "r²SCAN", "program": "dft", "energy_above_hull_meV_per_atom": 2, "band_gap_eV": 0.0, "magnetic_order": "ferromagnetic"}, "notes_on_the_results": {"notes": ["It isn't counted as a half-metal in HSE06: the minority spin has a gap of 0.89 eV, but the Fermi level lies at or beyond its lower edge."]}, "run_times": {"this_property": ["HSE06 single point with band energies, 2 runs (41 atoms, 9 k-points, bands at 3 k-points, spin-polarised): 3.6 to 4.2 min each on 32 vCPUs (Intel Xeon).", "PBEsol+U single point, 6 runs (41 atoms, 9 k-points, spin-polarised): 59 s to 2.5 min each on 4 vCPUs (Intel Xeon), summing to 11 min.", "PBEsol+U search for the lowest filling of the orbitals (41 atoms, 9 k-points, spin-polarised, light settings): 3.9 min on 4 vCPUs (Intel Xeon).", "Together these used 5.2 vCPU-hours."]}}